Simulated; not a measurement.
{"material": "amorphous SiO₂/largely crystalline HfO₂ with an oxide layer of 75% Be and 25% Sr", "family": "dipole layers between amorphous silica and largely crystalline hafnia", "design": {"dopant": "Be", "codopant": "Sr", "share": 25}, "added_cations_1e14_per_cm2": {"Be": 5.44, "Sr": 1.81}, "method": "Learned potentials made this structure. NEP89 quenched the two films, and PET-MAD relaxed them, and then, with every mass set to 25 u, melted the middle of the stack at 5000 K, held it at 3200 K for 4.5 ps, cooled it to 1400 K in 9 ps and then to 100 K, and relaxed it. r²SCAN at 500 eV (PAW, Γ point, dipole correction) then relaxed it for up to 12 steps, towards 0.12 eV/Å. Atoms tagged 0 stayed where the potentials put them, and those tagged 2 moved as one body. The undoped stacks' and crystalline oxides' values were calculated beforehand in the DFT code, with the same PAW files. A threshold shift is the vacuum step of a blank, which is the same stack with a layer of HfO₂, less this stack's.", "check_against_measurements": "This method missed its check: for six elements, differences between mean shifts were 0.32 V off, where 0.25 was allowed and predicting no change gives 0.44. That supports a large change's direction, and not its size. The other quantities are unchecked. No measured shift was compared for Be. Measured with Sr alone, in other stacks: the most negative of five caps of unknown dose (Kirsch et al., Applied Physics Letters, 2008), whose shifts were 0.25 to 0.6 V in size (Sivasubramani et al., VLSI Symposium 2007).", "limits": "There is no silicon channel, gate metal or fixed charge, and the layer was put at the interface by hand. The potentials have no explicit long-range electrostatics. PET-MAD's energies favour large dipoles more than r²SCAN's do, so it probably exaggerates differences between layers. The slab's free faces can set its gap. The melt's height is fixed by an assumed volume for each oxide, which the added thickness mostly repeats.", "note": "This is one small glass. Its step scatters from glass to glass by 0.6 to 1.2 V, depending on the layer, so only the mean of many is a prediction. A state's shares are as the DFT code divides it among the atoms, and another division would give other shares.", "zero_of_the_shifts": "The blank only adds HfO₂ to HfO₂, which should shift nothing, yet its vacuum step lies 0.26 ± 0.05 V from that of the stack with no layer, for an unknown cause. So the zero of these shifts is unsure by about that much, and those from the blank were mostly more negative than the measured ones.", "threshold_shift_of_all_cells_V": {"mean": -0.321, "standard_error": 0.072, "cells": 128, "mean_from_the_stack_with_no_layer": -0.056}, "r2SCAN": {"vacuum_step_hafnia_less_silica_eV": -1.269, "slab_gap_eV": 3.96, "highest_filled_state_shares": {"O": 0.93, "Si": 0.02, "Hf": 0.02, "Be": 0.03, "Sr": 0.0}, "lowest_empty_state_shares": {"O": 0.39, "Si": 0.0, "Hf": 0.61, "Be": 0.0, "Sr": 0.0}, "threshold_shift_V": -0.256, "largest_force_left_eV_per_angstrom": 0.056, "dopants": {"Be": {"effective_coordination_number": 3.18, "oxygen_bond_angstrom": 1.569, "share_of_its_oxygens_on_Si": 0.59, "share_of_its_oxygens_on_Hf": 0.59}, "Sr": {"effective_coordination_number": 5.65, "oxygen_bond_angstrom": 2.622, "share_of_its_oxygens_on_Si": 0.67, "share_of_its_oxygens_on_Hf": 0.42}}, "Si_O_Si_bridges": 40, "oxygens_on_one_Si": 16, "O_O_bonds": 0}, "structure_from_the_learned_potentials": {"cell_angstrom": [10.5, 10.5, 28.0], "elements": "O Si Si O O O Si O O O O Si O Si Si O Si Si O O O Si Si O O O O O O O O O Si O O O Si Si O O O Si O O O O Si O Si O Si O O O O Si O O Si Si O O Si Si O O Si O Si O O O Hf O O Hf O O Hf O O O Hf Hf Hf O O Hf O O Hf O O Hf O O O Hf O O O O O O Hf Hf O O O O O O O O O O O Hf Hf O O O O O O Hf Hf O O Hf O O Hf Hf Hf O O O O Hf O Hf Hf Hf Be O O Sr Be Be O O O Be O Be O Be Sr O", "tags": "1101111001111010111110111011011110010100000000110000011001111100100100001221221122211221221112221111111221112112122212211121221222112222211112211111111111111111", "positions_angstrom": [[2.891, 4.102, 12.149], [1.602, 8.042, 9.612], [0.545, 3.571, 8.993], [9.827, 5.088, 14.702], [10.294, 4.466, 10.109], [7.279, 1.734, 14.789], [5.618, 4.974, 15.445], [4.433, 6.752, 5.406], [5.133, 9.379, 5.902], [1.77, 9.252, 10.625], [4.85, 5.491, 9.615], [9.935, 5.952, 10.689], [0.683, 9.455, 13.14], [8.955, 9.348, 7.042], [6.54, 1.362, 13.382], [5.259, 4.156, 5.462], [4.035, 8.048, 13.49], [10.209, 8.987, 14.337], [3.443, 9.49, 12.854], [4.89, 10.375, 10.722], [6.912, 4.146, 10.231], [8.358, 6.497, 8.296], [4.056, 0.278, 12.072], [5.131, 6.076, 16.651], [4.566, 2.906, 10.65], [4.256, 7.725, 7.843], [8.662, 6.518, 9.852], [9.678, 5.592, 12.212], [6.817, 6.023, 8.22], [4.593, 4.874, 14.198], [9.362, 7.636, 14.013], [7.231, 0.102, 12.704], [6.037, 0.191, 9.605], [9.848, 2.943, 8.018], [9.446, 10.3, 8.256], [1.907, 5.242, 14.225], [4.066, 5.213, 5.84], [2.988, 2.874, 11.086], [5.896, 3.523, 7.872], [5.955, 1.586, 5.946], [10.474, 4.151, 5.729], [6.244, 3.152, 6.326], [1.408, 8.662, 8.079], [2.59, 8.597, 5.839], [10.284, 9.016, 6.117], [8.441, 7.936, 7.616], [6.178, 2.845, 10.852], [9.432, 1.551, 10.459], [6.064, 0.06, 6.56], [7.864, 3.404, 6.14], [1.165, 8.214, 6.546], [2.559, 4.74, 5.392], [1.379, 4.453, 7.895], [6.637, 1.645, 9.899], [2.861, 1.376, 11.781], [1.242, 4.994, 6.344], [0.971, 6.608, 6.375], [2.672, 6.814, 9.54], [3.197, 5.221, 13.334], [9.107, 0.161, 9.814], [7.467, 9.841, 9.824], [1.802, 2.922, 9.926], [9.262, 3.897, 6.804], [3.867, 6.323, 8.633], [9.644, 9.45, 10.794], [5.434, 0.229, 8.06], [4.122, 8.143, 6.245], [0.463, 7.113, 10.338], [6.134, 4.733, 8.933], [9.126, 5.378, 7.446], [7.634, 10.082, 6.403], [3.843, 5.244, 7.439], [7.061, 7.349, 16.97], [5.323, 7.671, 20.791], [5.322, 10.394, 20.598], [10.496, 2.509, 16.773], [8.823, 7.67, 20.79], [7.075, 5.184, 22.552], [10.439, 7.629, 17.351], [7.074, 0.776, 18.843], [8.825, 10.394, 20.598], [0.072, 2.744, 22.602], [8.823, 3.891, 22.179], [8.713, 4.805, 18.515], [6.964, 2.211, 17.01], [3.572, 5.185, 22.553], [8.821, 2.42, 20.79], [3.66, 7.568, 17.103], [3.572, 7.993, 22.605], [7.072, 2.743, 22.608], [8.968, 10.364, 18.503], [10.488, 3.78, 18.609], [8.772, 1.05, 16.842], [8.824, 9.14, 22.181], [0.074, 7.992, 22.604], [0.074, 10.435, 22.555], [8.912, 6.192, 16.919], [1.708, 4.942, 18.36], [6.768, 2.682, 12.369], [5.461, 0.923, 16.816], [6.932, 3.56, 18.635], [3.157, 9.446, 17.562], [1.798, 6.689, 17.135], [0.072, 5.185, 22.553], [1.824, 3.89, 22.179], [7.429, 8.757, 13.525], [7.023, 6.166, 18.858], [6.932, 8.388, 15.431], [7.073, 10.433, 22.555], [3.431, 3.914, 18.438], [5.6, 3.683, 16.428], [8.825, 5.144, 20.595], [3.721, 6.431, 18.891], [1.824, 10.393, 20.598], [5.324, 5.145, 20.597], [5.324, 2.42, 20.792], [0.342, 9.214, 18.478], [5.324, 3.891, 22.18], [7.072, 6.556, 21.079], [7.13, 5.491, 15.228], [9.001, 10.05, 14.542], [8.516, 8.59, 17.732], [1.824, 2.419, 20.79], [1.545, 1.214, 16.801], [3.573, 2.744, 22.605], [3.573, 1.304, 21.081], [5.18, 4.778, 18.497], [7.074, 7.992, 22.607], [1.822, 5.144, 20.596], [1.823, 9.14, 22.18], [0.006, 6.328, 18.965], [5.508, 8.447, 17.835], [0.072, 6.555, 21.078], [5.324, 9.141, 22.181], [0.072, 1.304, 21.08], [1.823, 7.671, 20.788], [3.573, 10.434, 22.556], [10.061, 2.052, 14.846], [1.15, 4.14, 16.466], [1.81, 0.187, 18.47], [3.588, 1.019, 19.028], [7.072, 1.305, 21.081], [3.572, 6.556, 21.079], [5.137, 10.358, 18.384], [9.637, 6.169, 13.615], [3.421, 6.73, 12.755], [3.607, 8.101, 15.083], [2.448, 10.385, 15.008], [0.816, 4.845, 15.134], [0.584, 9.397, 11.59], [0.002, 1.186, 18.935], [7.799, 7.848, 11.875], [8.608, 3.688, 16.693], [8.252, 8.684, 10.804], [5.571, 8.148, 13.224], [8.623, 5.02, 15.715], [4.921, 1.059, 13.27], [8.868, 1.021, 15.096], [9.517, 3.018, 12.469], [0.554, 8.777, 15.707]]}, "structure_after_r2SCAN": {"cell_angstrom": [10.5, 10.5, 28.0], "elements": "O Si Si O O O Si O O O O Si O Si Si O Si Si O O O Si Si O O O O O O O O O Si O O O Si Si O O O Si O O O O Si O Si O Si O O O O Si O O Si Si O O Si Si O O Si O Si O O O Hf O O Hf O O Hf O O O Hf Hf Hf O O Hf O O Hf O O Hf O O O Hf O O O O O O Hf Hf O O O O O O O O O O O Hf Hf O O O O O O Hf Hf O O Hf O O Hf Hf Hf O O O O Hf O Hf Hf Hf Be O O Sr Be Be O O O Be O Be O Be Sr O", "tags": "1101111001111010111110111011011110010100000000110000011001111100100100001221221122211221221112221111111221112112122212211121221222112222211112211111111111111111", "positions_angstrom": [[2.343, 3.869, 12.058], [1.566, 8.024, 9.604], [0.545, 3.571, 8.993], [9.222, 4.826, 14.569], [10.334, 4.443, 10.135], [6.714, 1.428, 14.732], [4.978, 4.685, 15.288], [4.433, 6.752, 5.406], [5.133, 9.379, 5.902], [1.619, 9.235, 10.634], [4.855, 5.508, 9.611], [9.916, 5.917, 10.682], [0.328, 9.236, 13.114], [8.955, 9.348, 7.042], [6.086, 1.171, 13.272], [5.259, 4.156, 5.462], [3.595, 7.778, 13.333], [9.756, 8.815, 14.252], [3.145, 9.288, 12.755], [4.653, 10.2, 10.615], [6.778, 4.065, 10.279], [8.358, 6.497, 8.296], [3.719, 0.06, 11.92], [4.439, 5.761, 16.478], [4.32, 2.924, 10.701], [4.256, 7.725, 7.843], [8.65, 6.468, 9.845], [9.551, 5.561, 12.173], [6.817, 6.023, 8.22], [3.99, 4.628, 14.025], [8.897, 7.441, 14.003], [6.708, -0.121, 12.582], [5.888, 0.118, 9.623], [9.848, 2.943, 8.018], [9.446, 10.3, 8.256], [1.311, 4.999, 14.113], [4.066, 5.213, 5.84], [2.737, 2.699, 11.014], [5.896, 3.523, 7.872], [5.955, 1.586, 5.946], [10.474, 4.151, 5.729], [6.244, 3.152, 6.326], [1.408, 8.662, 8.079], [2.59, 8.597, 5.839], [10.284, 9.016, 6.117], [8.441, 7.936, 7.616], [5.927, 2.82, 10.878], [9.214, 1.47, 10.497], [6.064, 0.06, 6.56], [7.864, 3.404, 6.14], [1.165, 8.214, 6.546], [2.559, 4.74, 5.392], [1.379, 4.453, 7.895], [6.385, 1.583, 9.994], [2.568, 1.175, 11.587], [1.242, 4.994, 6.344], [0.971, 6.608, 6.375], [2.67, 6.83, 9.538], [2.6, 5.016, 13.211], [8.981, 0.095, 9.798], [7.346, 9.809, 9.777], [1.703, 2.719, 9.755], [9.262, 3.897, 6.804], [3.867, 6.323, 8.633], [9.474, 9.341, 10.751], [5.434, 0.229, 8.06], [4.122, 8.143, 6.245], [0.442, 7.077, 10.331], [6.134, 4.733, 8.933], [9.126, 5.378, 7.446], [7.634, 10.082, 6.403], [3.843, 5.244, 7.439], [6.37, 7.062, 16.756], [4.577, 7.361, 20.589], [4.576, 10.084, 20.396], [9.837, 2.219, 16.672], [8.076, 7.36, 20.588], [6.328, 4.874, 22.35], [9.745, 7.353, 17.157], [6.342, 0.464, 18.627], [8.079, 10.084, 20.396], [-0.674, 2.434, 22.4], [8.076, 3.581, 21.977], [8.002, 4.519, 18.319], [6.274, 1.88, 16.834], [2.826, 4.875, 22.35], [8.074, 2.11, 20.588], [2.961, 7.261, 16.901], [2.826, 7.683, 22.402], [6.326, 2.433, 22.406], [8.257, 10.045, 18.318], [9.786, 3.511, 18.44], [8.126, 0.756, 16.687], [8.078, 8.83, 21.979], [-0.673, 7.683, 22.402], [-0.673, 10.125, 22.353], [8.232, 5.908, 16.735], [1.033, 4.679, 18.179], [6.44, 2.56, 12.408], [4.719, 0.616, 16.602], [6.223, 3.253, 18.457], [2.464, 9.138, 17.365], [1.087, 6.387, 16.904], [-0.675, 4.875, 22.35], [1.077, 3.58, 21.977], [6.939, 8.529, 13.393], [6.299, 5.868, 18.655], [6.343, 8.218, 15.293], [6.326, 10.123, 22.353], [2.737, 3.614, 18.259], [4.935, 3.367, 16.222], [8.078, 4.834, 20.393], [2.957, 6.124, 18.688], [1.077, 10.083, 20.396], [4.577, 4.835, 20.394], [4.577, 2.11, 20.59], [-0.397, 8.903, 18.345], [4.577, 3.581, 21.977], [6.326, 6.246, 20.877], [6.476, 5.237, 15.087], [8.514, 9.853, 14.354], [7.814, 8.276, 17.566], [1.077, 2.109, 20.588], [0.883, 0.923, 16.63], [2.827, 2.434, 22.403], [2.826, 0.994, 20.878], [4.486, 4.464, 18.309], [6.327, 7.682, 22.404], [1.076, 4.834, 20.394], [1.077, 8.83, 21.978], [-0.699, 6.058, 18.768], [4.799, 8.138, 17.631], [-0.674, 6.245, 20.876], [4.577, 8.831, 21.979], [-0.675, 0.995, 20.877], [1.076, 7.361, 20.586], [2.826, 10.124, 22.354], [9.442, 1.857, 14.723], [0.531, 3.821, 16.32], [1.083, -0.147, 18.268], [2.851, 0.694, 18.831], [6.326, 0.995, 20.879], [2.826, 6.246, 20.876], [4.408, 10.049, 18.182], [9.228, 6.008, 13.567], [2.826, 6.521, 12.624], [3.119, 7.835, 14.913], [2.119, 10.209, 14.932], [0.217, 4.574, 15.025], [0.372, 9.241, 11.558], [-0.709, 0.892, 18.734], [7.476, 7.751, 11.727], [7.919, 3.403, 16.523], [8.058, 8.638, 10.762], [5.136, 7.719, 13.044], [7.976, 4.743, 15.554], [4.478, 0.927, 13.135], [8.296, 0.789, 14.964], [9.218, 2.971, 12.452], [0.027, 8.628, 15.664]]}, "run_times": ["melt and quench of 2 cells with the learned potential PET-MAD, 64 runs (160 atoms): 2,404 to 5,234 s each on 4 vCPUs (AMD EPYC, Intel Xeon).", "r²SCAN relaxation, 128 runs (160 atoms): 104 to 851 s each on 16 vCPUs (AMD EPYC, Intel Xeon).", "HSE06 single point, 4 runs (160 atoms): 372 to 573 s each on 16 vCPUs (AMD EPYC, Intel Xeon)."]}